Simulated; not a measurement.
{"formula": "Hf4ZrN5", "space_group": "I4/m", "property": "surface energy and work function", "of": {"face": "(1 0 0)", "termination": "HfN, with HfN at 0.68 Å and ZrN at 1.41 Å beneath it as cut"}, "method": {"name": "r²SCAN on a slab", "program": "dft", "known_error": "In our r²SCAN tests, work functions were 0.2 eV too low on average and up to 0.7 (37 faces of 16 crystals), and five elements' mean surface energies within 21% of measurement; compounds' are untested."}, "notes": ["The surface stress is rough: in our test on one face of a metal, it went from 0.8 to 1.9 N/m with the mesh and the thickness.", "The cut breaks 24.6 Hf–Hf (3.18 to 3.23 Å), 18.4 Hf–N (2.25 to 2.28 Å), 18.4 Hf–Zr (3.19 to 3.22 Å) and 6.1 Zr–N (2.32 Å) bonds per nm², for the two new faces together.", "The slab is bare and stoichiometric. A learned potential (PET-OMat) chose its cut and starting positions, from which r²SCAN relaxed it. A reconstruction may have been missed, and no other thickness was tried.", "The values leave out spin–orbit coupling."], "structure": {"cell": {"a": 7.18, "c": 4.533}, "sites": [["Hf", "8h", 0.1993, 0.397, 0], ["Zr", "2a", 0, 0, 0], ["N", "2b", 0, 0, 0.5], ["N", "8h", 0.1018, 0.694, 0]], "relaxed_in": "r²SCAN", "starting_structure": "a calculated one from the Alexandria database", "slab": {"atoms": 30, "thickness_A": 10.8, "surface_cell": {"a": 4.53, "b": 7.18, "gamma": 90.0}}}, "values": {"surface_energy_J_per_m2": 2.13, "work_function_eV": 2.65, "tensile_surface_stress_averaged_over_directions_N_per_m": 2.6, "outer_atoms_move_out_from_slab_middle_A": {"N": 0.01, "Hf": -0.13}}, "ground_state": {"method": "r²SCAN", "program": "dft", "energy_above_hull_meV_per_atom": 43, "magnetic_order": "none"}, "notes_on_the_results": {"notes": ["Another cut of this face gives 2.11 J/m²."]}, "run_times": {"this_property": ["The learned potential PET-OMat, first guess at the structure, which DFT may not use (10 atoms): 10 s on 4 vCPUs (AMD EPYC).", "The learned potential PET-OMat, screening and relaxations of candidate slabs, 4 runs (at most 112 atoms): from 30 s (1 face) to 3.3 min (14 faces) on 16 vCPUs (AMD EPYC), summing to 5.5 min.", "r²SCAN relaxation in a fixed cell, 5 runs (cell with vacuum): from 47 s (30 atoms, 48 k-points, 6 steps) to 2.1 min (50 atoms, 32 k-points, 7 steps) on 16 vCPUs (AMD EPYC), summing to 7.6 min.", "r²SCAN single point, 8 runs: from 38 s (10 atoms, 1,872 k-points) to 1.8 min (60 atoms, 72 k-points, cell with vacuum) on 16 vCPUs (AMD EPYC), summing to 9.8 min.", "r²SCAN single point, 2 runs: 81 s (10 atoms, 1,740 k-points) and 2.5 min (20 atoms, 912 k-points) on 4 vCPUs (AMD EPYC 9R45).", "Together these used 6.4 vCPU-hours.", "These runs were for 5 cuts of its faces together."]}}